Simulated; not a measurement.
{"formula": "Ti2NbAl", "space_group": "Cmcm", "property": "electric field gradients and quadrupole couplings", "method": {"name": "r²SCAN", "program": "dft", "known_error": "In our tests on 74 crystals, 83 quadrupole couplings of various elements lay typically 10% from the measured ones, and within 25% four times in five, though small ones can be far off."}, "notes": ["The gradients are for atoms at rest. Vzz is the tensor's principal value of largest size. A coupling is the size of eQVzz/h, for the isotope's tabulated quadrupole moment Q (Stone, IAEA, INDC(NDS)-0833, 2021)."], "caution": "Some of these results are doubtful; see the notes after them.", "values": {"sites": {"Ti": {"Vzz_1e21_V_per_m2": 2.44, "asymmetry": 0.12, "isotope": "49Ti", "quadrupole_coupling_size_MHz": 14.6, "highest_NQR_line_MHz": 3.12}, "Nb": {"Vzz_1e21_V_per_m2": -1.9, "asymmetry": 0.76, "isotope": "93Nb", "quadrupole_coupling_size_MHz": 14.7, "highest_NQR_line_MHz": 2.33}, "Al": {"Vzz_1e21_V_per_m2": 0.13, "asymmetry": 0.99, "isotope": "27Al", "quadrupole_coupling_size_MHz": 0.47, "highest_NQR_line_MHz": 0.125}}}, "structure": {"cell": {"a": 6.051, "b": 9.497, "c": 4.663}, "sites": [["Ti", "8g", 0.2356, 0.0971, 0.25], ["Nb", "4c", 0, 0.3614, 0.25], ["Al", "4c", 0, 0.8361, 0.25]], "relaxed_in": "r²SCAN", "starting_structure": "a calculated one from the Materials Project"}, "ground_state": {"method": "r²SCAN", "program": "dft", "energy_above_hull_meV_per_atom": 0, "magnetic_order": "none"}, "notes_on_the_results": {"notes": ["By Löwdin's projections, Al's p orbital along the axis of Vzz holds 0.90 electrons, and the two across it 0.90 each on average. These counts move charge from anions to cations, so they compare only between sites with like neighbours, and to about 0.03 electron. In our tests an imbalance of under 0.2 electron followed the gradient poorly.", "At Ti and Nb, a coarser mesh of k-points may change the gradient by up to a quarter, or by 0.04 × 10²¹ V/m² where it is small.", "Where the asymmetry is near 1, Vzz's sign and axis say little."]}, "run_times": {"this_property": ["r²SCAN single point with electric field gradients, 2 runs (8 atoms): 8 s (1,584 k-points) and 14 s (2,970 k-points) on 16 vCPUs (AMD EPYC).", "r²SCAN single point (8 atoms, 672 k-points): 20 s on 4 vCPUs (AMD EPYC).", "Together these used 7.2 vCPU-minutes."]}}